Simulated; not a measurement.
{"formula": "PaMnFeP2", "space_group": "I-4m2", "property": "orbital make-up of the electronic states", "method": {"name": "r²SCAN, with Löwdin's projections of the states", "program": "our DFT code", "known_error": "In our tests on 61 crystals, our DFT code and VASP agreed within 0.05 eV on a centre and 1 point on a share nine times in ten, but another choice of orbitals often changes a share by 10 to 60% of itself, and typically moves a centre by 0.1 eV, or by 0.3 for an early metal's d and 0.7 for a metal's p."}, "notes": ["Our DFT code projects the states on free atoms' orbitals, made orthogonal by Löwdin's method, and our own script averages over energy, so counts and shares are approximate.", "A shell's centre is the mean energy of the middle 80% of its filled states, over all its element's atoms, and its marks are the means around their 10% and 90% points. Its count includes its share of the bonds, so a formally empty shell has one too.", "Energies are from the Fermi level, and states are counted down to −12 eV, or −17 for Pa 6d and P 3p. A shell may have gaps between its marks, so its centre is a mean and needn't be a level. Weight in a distant band can pull a mark far out, and the centre too.", "In reality the 5f states of Pa are much changed by spin–orbit coupling and by correlation, which are left out, so their figures are only a rough guide.", "Densities of states are of both spins, and are converged to about 5%, except beside narrow peaks and in dips. Those at the Fermi level are averaged over about 0.1 eV, so beside a steep edge they take in its tail.", "The rest of the states lies in shells that aren't named, such as most elements' outer s, or in no orbital, as between the atoms. Most metals' empty p shells aren't projected on, so their neighbours' counts and shares take in part of that weight.", "The d shell of Pa is wide enough to take in part of the neighbours' states, so its weight in the filled states and at the Fermi level can be too high.", "The remaining notes are on the crystal's structure and ground state.", "Few compounds of Pa have been made, so a missing competing phase is likelier than usual.", "r²SCAN puts the magnetic metals Cr, Fe and Co too low in energy beside many of their compounds, so one that has been made can seem unstable, most of all where that element is among its competing phases.", "DFT can miss strong correlation in the 5f bands of protactinium, so the real states at the Fermi level may be quite different."], "values": {"filled_shells": {"Pa 6d": {"electrons_per_atom": 3.2, "centre_eV": null, "lower_mark_eV": null, "upper_mark_eV": -0.8}, "Pa 5f": {"electrons_per_atom": 1.8, "centre_eV": -1.35, "lower_mark_eV": -4.9, "upper_mark_eV": -0.2}, "Mn 3d": {"electrons_per_atom": 6.1, "centre_eV": -2.06, "lower_mark_eV": -5.1, "upper_mark_eV": -0.7}, "Fe 3d": {"electrons_per_atom": 7.0, "centre_eV": -2.23, "lower_mark_eV": -5.0, "upper_mark_eV": -0.8}, "P 3p": {"electrons_per_atom": 3.4, "centre_eV": -5.17, "lower_mark_eV": -7.0, "upper_mark_eV": -3.0}}, "states_at_the_fermi_level_per_eV_per_atom": 0.4, "mean_states_per_eV_per_atom_in_ranges_from_the_fermi_level": {"−1.5 to 0 eV": 0.96, "−0.3 to 0 eV": 0.43, "0 to 0.3 eV": 0.44, "0 to 1.5 eV": 1.66}, "shares_at_the_fermi_level_percent": {"Pa 5f": 51, "Mn 3d": 18, "Fe 3d": 12, "Pa 6d": 10, "P 3p": 5, "the rest": 4}, "states_at_the_fermi_level_per_eV_per_atom_of_its_element": {"Pa 6d": 0.21, "Pa 5f": 1.03, "Mn 3d": 0.35, "Fe 3d": 0.24, "P 3p": 0.051}}, "structure": {"cell": {"a": 3.877, "c": 9.3}, "sites": [["Pa", "2a", 0, 0, 0], ["Mn", "2c", 0, 0.5, 0.25], ["Fe", "2d", 0, 0.5, 0.75], ["P", "4e", 0, 0, 0.3642]], "relaxed_in": "r²SCAN", "starting_structure": "a calculated one from the Alexandria database"}, "ground_state": {"method": "r²SCAN", "program": "our DFT code", "energy_above_hull_meV_per_atom": 81, "magnetic_order": "none"}, "notes_on_the_results": {"notes": ["Part of Pa 6d lies far down, among the s bands, which pull its lower mark down to −10.9 eV, and can pull its centre too, which comes out at −4.02 eV, so neither is given as a value.", "Within 1.5 eV of the Fermi level the density of states, per eV and atom and averaged over about 0.1 eV, is highest (3.65) at +1.30 eV. Within 1.5 eV of the Fermi level it is lowest (0.39) at −0.05 eV."]}, "run_times": {"this_property": ["Our DFT code, r²SCAN single point with density of states (5 atoms, 10×10×10 k-mesh, 18×18×18 k-mesh for the density of states): 2.0 min on 4 vCPUs (Intel Xeon)."]}}